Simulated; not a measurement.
{"formula": "Mg4PdPt", "space_group": "C2/m", "property": "electric field gradients and quadrupole couplings", "method": {"name": "r²SCAN", "program": "dft", "known_error": "These runs use's own PAW data, which differ from the ground state's."}, "notes": ["The gradients are for atoms at rest. Vzz is the tensor's principal value of largest size. A coupling is the size of eQVzz/h, for the isotope's tabulated quadrupole moment Q (Stone, IAEA, INDC(NDS)-0833, 2021). A site's number counts its element's sites in the structure's order.", "Spin–orbit coupling is left out, which can move the gradients at and beside Pt. In our tests it moved some heavy elements' by next to nothing, and Bi's in Bi₂Se₃ by over half.", "We haven't compared a gradient at Pt with measurement, so the known error doesn't cover it."], "caution": "Some of these results are doubtful; see the notes after them.", "values": {"sites": {"Mg1": {"Vzz_1e21_V_per_m2": 0.62, "asymmetry": 0.13, "isotope": "25Mg", "quadrupole_coupling_size_MHz": 3.0, "highest_NQR_line_MHz": 0.896}, "Mg2": {"Vzz_1e21_V_per_m2": 0.72, "asymmetry": 0.03, "isotope": "25Mg", "quadrupole_coupling_size_MHz": 3.46, "highest_NQR_line_MHz": 1.04}, "Pd": {"Vzz_1e21_V_per_m2": null}, "Pt": {"Vzz_1e21_V_per_m2": -2.21, "asymmetry": 0.86, "Vzz_axis": "at 54° to its shortest bond (to Mg)"}}}, "structure": {"cell": {"a": 10.492, "b": 3.254, "c": 6.496, "beta": 108.02}, "sites": [["Mg", "4i", 0.3533, 0, 0.1786], ["Mg", "4i", 0.354, 0, 0.6752], ["Pd", "2a", 0, 0, 0], ["Pt", "2c", 0, 0, 0.5]], "relaxed_in": "r²SCAN", "starting_structure": "a calculated one from the Alexandria database"}, "ground_state": {"method": "r²SCAN", "program": "dft", "energy_above_hull_meV_per_atom": 65, "magnetic_order": "none"}, "notes_on_the_results": {"notes": ["In 10²¹ V/m², Vzz comes out as +0.42 (asymmetry 0.58) at Pd. That isn't given as a value, since it changes much with the k-points.", "At Pt, a coarser mesh of k-points changes the gradient by 8%.", "By Löwdin's projections in the DFT code, Pt's d orbitals hold 9.50 electrons, and dxy + dx²−y² − (dxz + dyz)/2 − dz² is −0.02, with z along the axis of Vzz. These counts move charge from anions to cations, so they compare only between sites with like neighbours, and to about 0.03 electron. A positive imbalance makes Vzz more positive, but uneven p orbitals, which aren't counted, often outweigh it.", "The gradient at Pt is what is left of large parts that cancel.", "At Mg1 and Mg2, a coarser mesh of k-points may change the gradient by up to a quarter, or by 0.04 × 10²¹ V/m² where it is small.", "Where the asymmetry is near 1, Vzz's sign and axis say little."]}, "run_times": {"this_property": ["r²SCAN single point with electric field gradients (6 atoms, 3,888 k-points): 3.0 min on 4 vCPUs (Intel Xeon).", "r²SCAN single point with electric field gradients on a coarser k-mesh as a check (6 atoms, 1,920 k-points): 38 s on 4 vCPUs (Intel Xeon).", "r²SCAN single point (6 atoms, 972 k-points): 34 s on 4 vCPUs (AMD EPYC).", "Together these used 17 vCPU-minutes."]}}